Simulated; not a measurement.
{"formula": "Ca2RhIr3Sb4", "space_group": "P-4m2", "property": "plasma frequency and Fermi velocity", "method": {"name": "r²SCAN", "program": "The DFT code and BoltzTraP2 26.3.1", "known_error": "In our tests on 28 metals, its plasma frequencies missed the measured ones by 13% in the median and were mostly too high, most of all in the magnets Fe and FeSn, at 1.7 and 2.6 times the measured."}, "notes": ["BoltzTraP2 interpolated the bands from 252 irreducible k-points. The sums over the Fermi surface are at 300 K, without spin–orbit coupling. The plasma frequency is Drude's, unscreened. All electrons are taken to have one mean free path λ, which isn't calculated. Correlations that make electrons heavier are left out.", "These are the figures of the magnetic order that is given, and can change much with that order."], "caution": "The crystal's structure or ground state is in some doubt; see the notes after the results.", "values": {"plasma_frequency_eV": 3.67, "rms_fermi_velocity_1e5_m_per_s": 5.2, "resistivity_times_mean_free_path_1e-16_ohm_m2": 19.8, "lowest_plasma_frequency_eV": 1.64, "highest_plasma_frequency_eV": 4.35, "resistivity_times_mean_free_path_along_best_axis_1e-16_ohm_m2": 14.1, "resistivity_times_mean_free_path_along_worst_axis_1e-16_ohm_m2": 101, "spin_polarisation_of_current_percent": 4}, "structure": {"cell": {"a": 4.489, "c": 10.615}, "sites": [["Ca", "2g", 0, 0.5, 0.2459], ["Rh", "1a", 0, 0, 0], ["Ir", "1b", 0.5, 0.5, 0], ["Ir", "2g", 0, 0.5, 0.6258], ["Sb", "1c", 0.5, 0.5, 0.5], ["Sb", "1d", 0, 0, 0.5], ["Sb", "2g", 0, 0.5, 0.8686]], "relaxed_in": "r²SCAN", "starting_structure": "a calculated one from the Alexandria database"}, "ground_state": {"method": "r²SCAN", "program": "dft", "energy_above_hull_meV_per_atom": 60, "magnetic_order": "ferromagnetic", "kind_of_order_is_decided_in_this_method": false}, "notes_on_the_results": {"notes": ["The plasma frequency is 4.35 eV in the ab plane and 1.64 along c, with a root mean square of 3.67.", "The resistivity times λ is 14.1 × 10⁻¹⁶ Ω m² in the ab plane and 101 along c, with a harmonic mean of 19.8.", "The mean plasma frequency is 2.65 eV for the majority spin and 2.55 eV for the minority spin, which add in squares. In these sums the two spins have 0.23 and 0.17 states per eV and atom, with root-mean-square velocities of 4.95 and 5.53 × 10⁵ m/s. With one relaxation time, the current's spin polarisation is 4%, in favour of the majority spin.", "The remaining notes are on the crystal's structure and ground state.", "The magnetic order is undecided, since the lowest states are too close to rank with confidence. DFT often gives a metal weak moments that the real one lacks, so this one's may not be real."]}, "run_times": {"this_property": ["r²SCAN single point with band energies, 5 runs (10 atoms, 512 k-points, spin-polarised): from 31 s (bands at 50 k-points) to 87 s (bands at 320 k-points) on 16 vCPUs, summing to 4.9 min.", "BoltzTraP2, band interpolation and Boltzmann transport, 3 runs (10 atoms, 15 bands): from 7 s (50 irreducible k-points) to 9 s (252 irreducible k-points) on 4 vCPUs (AMD EPYC), summing to 23 s.", "Together these used 80 vCPU-minutes."]}}